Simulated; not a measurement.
{"formula": "CaScZrPt2", "space_group": "I-4m2", "property": "electric field gradients and quadrupole couplings", "method": {"name": "r²SCAN", "program": "dft", "known_error": "These runs use's own PAW data, which differ from the ground state's."}, "notes": ["The gradients are for atoms at rest. Vzz is the tensor's principal value of largest size. A coupling is the size of eQVzz/h, for the isotope's tabulated quadrupole moment Q (Stone, IAEA, INDC(NDS)-0833, 2021).", "Spin–orbit coupling is left out, which can move the gradients at and beside Pt. In our tests it moved some heavy elements' by next to nothing, and Bi's in Bi₂Se₃ by over half.", "We haven't compared a gradient at Pt with measurement, so the known error doesn't cover it."], "caution": "Some of these results are doubtful; see the notes after them.", "values": {"sites": {"Ca": {"Vzz_1e21_V_per_m2": 1.8, "asymmetry": 0.0, "isotope": "43Ca", "quadrupole_coupling_size_MHz": 1.78, "highest_NQR_line_MHz": 0.381}, "Sc": {"Vzz_1e21_V_per_m2": 3.24, "asymmetry": 0.0, "isotope": "45Sc", "quadrupole_coupling_size_MHz": 17.2, "highest_NQR_line_MHz": 3.7}, "Zr": {"Vzz_1e21_V_per_m2": 6.08, "asymmetry": 0.0, "isotope": "91Zr", "quadrupole_coupling_size_MHz": 25.9, "highest_NQR_line_MHz": 7.76}, "Pt": {"Vzz_1e21_V_per_m2": -22.4, "asymmetry": 0.07, "Vzz_axis": "along c (towards a neighbouring Pt)"}}}, "structure": {"cell": {"a": 4.549, "c": 11}, "sites": [["Ca", "2a", 0, 0, 0], ["Sc", "2c", 0, 0.5, 0.25], ["Zr", "2d", 0, 0.5, 0.75], ["Pt", "4e", 0, 0, 0.3816]], "relaxed_in": "r²SCAN", "starting_structure": "a calculated one from the Alexandria database"}, "ground_state": {"method": "r²SCAN", "program": "dft", "energy_above_hull_meV_per_atom": 53, "magnetic_order": "none"}, "notes_on_the_results": {"notes": ["By Löwdin's projections in the DFT code, Pt's d orbitals hold 8.93 electrons, and dxy + dx²−y² − (dxz + dyz)/2 − dz² is +0.04, with z along the axis of Vzz. These counts move charge from anions to cations, so they compare only between sites with like neighbours, and to about 0.03 electron. A positive imbalance makes Vzz more positive, but uneven p orbitals, which aren't counted, often outweigh it.", "The gradient at Pt is what is left of large parts that cancel.", "At Ca, Sc and Zr, a coarser mesh of k-points may change the gradient by up to a quarter, or by 0.04 × 10²¹ V/m² where it is small."]}, "run_times": {"this_property": ["r²SCAN single point with electric field gradients (5 atoms, 3,888 k-points): 97 s on 4 vCPUs (Intel Xeon).", "r²SCAN single point with electric field gradients on a coarser k-mesh as a check (5 atoms, 1,600 k-points): 54 s on 4 vCPUs (Intel Xeon).", "r²SCAN single point (5 atoms, 864 k-points): 23 s on 4 vCPUs (AMD EPYC).", "Together these used 12 vCPU-minutes."]}}